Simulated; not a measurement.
{"property": "adsorption energy", "adsorbate": "C4F6", "adsorbate_name": "hexafluorobutadiene", "adsorbate_formula": "C4F6", "surface": "Mo(110), with half a layer of O in threefold hollows (2×1)", "series": ["Adsorption of the fluorocarbons on Mo(110), with half a layer of O in threefold hollows (2×1), changing the carbon frame", "Adsorption of C4F6 on metals with adsorbed O, changing the metal, with its usual cover of O", "Adsorption of C4F6 on the metals, nitrides and oxides that meet in selective deposition, changing the surface"], "definition": "The energy of the slab with one adsorbate, less those of the relaxed clean slab and the free adsorbate, so that a negative one means binding. It has no zero-point, thermal or spin–orbit term.", "method": "Plane-wave PAW DFT, with a dipole correction and Gaussian smearing of 0.2 eV, extrapolated to none. r²SCAN+rVV10 relaxed the slabs at a cutoff of 570 eV with a Γ-centred 3×3 mesh. rev-vdW-DF2 and vdW-DF2 each relaxed the lowest structure and its references again, with no search of its own (so a looser form may be lower in it) and with the slab scaled to its own lattice, at 510 eV (570 for vdW-DF2). The free adsorbate is in a box, at Γ with 0.01 eV of smearing, relaxed from a conformer that the learned potential OrbMol chose. The DFT code's cutoffs are the middle of a smooth edge, and its single points have its search for lower electronic states. The slab's runs have no spin.", "slab": "The slab was cut from the bulk crystal, with 4 atomic layers. The lowest 2 are held at the bulk's places. Its cell has 64 Mo and 8 O, and one adsorbate on one side, which is 0.89 per nm².", "search": "The learned potential PET-MAD with D3 and another learned potential proposed poses from 240 starts and 64 further moves. DFT took a few steps in 10 trials, and went on to relax 3. The search was for the whole molecule, and didn't look for its reactions, whose products may lie much lower. Starts were put in contact, so a barrier may lie between the gas and a structure here.", "known_errors": "This sort of face wasn't checked against measurements. On others r²SCAN+rVV10 mostly bound small adsorbates too strongly, with mean errors of 23% for atoms, radicals and CO on bare metals, 31% for other molecules there and 41% on bare conducting compounds. Against the RPA on its own structures, on Cu, Ru, Mo and TiN, r²SCAN+rVV10 bound molecules more strongly by 0.42 eV on average (44%, in 38 cases), and atoms and radicals by 0.45 eV (12%, in 17). rev-vdW-DF2 did so by 21% and 13%. In 70 random cases, two searches that were at least as thorough as this one differed by over 0.05 eV in five (by up to 1.2 eV, or about 50%), and in a sixth only one of them found a minimum with the molecule whole. So a lower structure is missed in a few per cent or more. In 25 cases, 1.3 to 2 times the area moved the energy by 0.02 eV on average (1%), and 0.19 at most. On ten metallic faces two more held layers moved CO's and O's energies by 0.06 eV on average (2%), and by 0.13 at most.", "notes": ["The pattern of O is borrowed from W(110)."], "adsorption_energy_eV": {"r²SCAN+rVV10": -1.26, "rev-vdW-DF2": -0.84, "vdW-DF2": -0.53}, "agreement": "The 3 functionals agree on the sign. They span 0.73 eV, or 58% of r²SCAN+rVV10's value.", "in_r²SCAN+rVV10": {"geometry": {"about": "A bond here is a distance within 0.4 Å of the sum of two covalent radii, or 0.3 Å with H.", "binding": "2 of its C are each bonded to 1 Mo of the surface; 3 of its F are each bonded to 1 Mo of the surface. Within the slab 4 Mo–O bonds opened and 4 Mo–O bonds formed.", "bonds_to_the_surface": {"adsorbate C (which had bonds to 1 C and 2 F) to surface Mo (which had 1 O among its neighbours)": {"ang": [2.23, 2.24], "bond_index_ICOBI": [0.56, 0.54]}, "adsorbate F (which had bonds to 1 C) to surface Mo (which had 2 O among its neighbours)": {"ang": [2.33, 2.37], "bond_index_ICOBI": [0.14, 0.12]}, "adsorbate F (which had bonds to 1 C) to surface Mo (which had 1 O among its neighbours)": {"ang": [2.44], "bond_index_ICOBI": [0.1]}}, "height_of_its_lowest_C_over_the_outermost_O_ang": 1.01, "its_most_changed_bonds_free_and_adsorbed_ang": {"C–C": [[1.333, 1.493], [1.333, 1.487], [1.437, 1.337]], "C–F": [[1.312, 1.44], [1.312, 1.427], [1.309, 1.401], [1.308, 1.373]]}, "largest_move_in_the_slab_but_for_H_ang": {"O": 1.23}, "shortest_distance_to_its_periodic_images_ang": 5.29}, "parts_of_the_energy_eV": {"straining_the_slab": 0.64, "straining_the_adsorbate": 4.14, "between_its_periodic_images_without_the_slab": 0.0, "joining_the_two_in_those_shapes": -6.04}, "rVV10's_term_within_the_whole_eV": -0.69, "bader_charges_e": {"net_on_the_adsorbate's_atoms": -1.02, "at_its_closest_bonds_before_and_after": {"adsorbate C (which had bonds to 1 C and 2 F)": [1.26, 0.81], "surface Mo (which had 2 O among its neighbours)": [0.62, 0.54], "adsorbate F (which had bonds to 1 C)": [-0.67, -0.65], "surface Mo (which had 1 O among its neighbours)": [0.37, 0.59]}}, "dipole_of_the_free_adsorbate_debye": 1.0, "work_function_clean_and_covered_eV": [5.17, 5.54], "d_band_centre_of_the_clean_site_from_the_fermi_level_eV": {"Mo": -0.37}, "other_relaxed_structures": [{"binding": "3 of its C are each bonded to 1 Mo of the surface; 2 of its F are each bonded to 1 Mo of the surface. Within the slab 4 Mo–O bonds opened and 4 Mo–O bonds formed.", "closest_bonds": ["adsorbate C (which had bonds to 1 C and 2 F) to surface Mo (which had 1 O among its neighbours), 2.23 Å", "adsorbate C (which had bonds to 1 C and 2 F) to surface Mo (which had 2 O among its neighbours), 2.25 Å"], "energy_from_the_same_zero_eV": -1.16}, {"binding": "Its F is near enough to the surface's Mo for a long or partial bond.", "closest_bonds": ["adsorbate F (which had bonds to 1 C) to surface Mo (which had 1 O among its neighbours), 2.74 Å"], "energy_from_the_same_zero_eV": -0.66}], "structure": {"about": "In Å, from the slab's nearest atom, with z along the outward normal.", "cell_ang": [[10.891, 0.0, 0.0], [-3.63, 10.268, 0.0], [0.0, 0.0, 29.0]], "adsorbate": ["F -0.25 -1.13 2.60", "C -0.73 0.05 2.10", "F -2.16 -0.09 2.18", "C -0.37 1.12 3.08", "F 0.48 0.76 4.03", "C -0.83 2.38 3.05", "F -0.43 3.23 3.99", "C -1.70 2.93 1.98", "F -1.74 4.32 2.19", "F -3.06 2.57 2.21"], "nearest_atoms_of_the_slab": ["Mo 0.00 0.00 0.00", "Mo -0.90 2.51 -0.07", "Mo -2.60 -0.12 -0.11", "Mo -3.50 2.46 -0.11", "Mo -1.81 5.12 -0.12", "O -4.13 -0.97 0.95", "O -5.02 1.59 0.96", "O -0.31 6.02 0.95", "O 0.65 3.44 0.98", "O 1.57 0.87 1.03", "O 2.30 -1.75 0.94", "Mo 0.91 -2.62 -0.19", "O -5.81 4.21 0.97", "Mo -1.67 -2.67 -0.19", "Mo -4.39 5.03 -0.18", "O -3.09 -3.48 0.96", "Mo 1.06 5.02 -0.19"]}}, "as_the_other_functionals_relaxed_it": {"rev-vdW-DF2": {"lattice_longer_by_percent": 0.1, "bond_from_its_C_to_Mo_ang": 2.24}, "vdW-DF2": {"lattice_longer_by_percent": 2.7, "binding": "2 of its C are each bonded to 1 Mo of the surface; 2 of its F are each bonded to 1 Mo of the surface. Within the slab 4 Mo–O bonds opened and 4 Mo–O bonds formed.", "bond_from_its_C_to_Mo_ang": 2.28}}, "orbital_levels_from_the_vacuum_eV": {"about": "An empty level within 1.2 eV of the vacuum is left out.", "r²SCAN+rVV10": {"free_adsorbate": {"highest_filled": -6.39, "lowest_empty": -1.8}}}, "runs_below": "They are those on the slab with its adsorbate, and any that ran out of memory. The references' had like inputs, and are left out with their warnings. The first steps were stopped after six on purpose, which the DFT code can call a failure.", "run_times": ["relaxations with a learned potential, and not DFT (82 atoms): 29 s on one shared H100.", "search for poses with the learned potential PET-MAD-S 1.6.0 and D3 (82 atoms): 1,024 s on 16 vCPUs (AMD EPYC).", "r²SCAN+rVV10 first steps from several poses in the DFT code, 3 runs (82 atoms): 1,660 to 3,396 s each on 8 vCPUs (AMD EPYC, Intel Xeon).", "r²SCAN+rVV10 relaxation, 3 runs (82 atoms): 400 to 1,161 s each on 8 vCPUs (AMD EPYC).", "r²SCAN+rVV10 single point, 3 runs (82 atoms): 245 to 679 s each on 16 vCPUs (AMD EPYC, Intel Xeon).", "run in the DFT code that needed more memory, 2 runs: 353 to 383 s each on 8 vCPUs (AMD EPYC, Intel Xeon).", "rev-vdW-DF2 relaxation (82 atoms): 320 s on 8 vCPUs (AMD EPYC).", "rev-vdW-DF2 single point (82 atoms): 64 s on 16 vCPUs (AMD EPYC).", "vdW-DF2 relaxation (82 atoms): 345 s on 16 vCPUs (AMD EPYC).", "vdW-DF2 single point (82 atoms): 105 s on 16 vCPUs (AMD EPYC)."]}